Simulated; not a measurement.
{"formula": "Mg5Pd2ZnIn2", "space_group": "P4/mbm", "property": "optical response and colour of a metal", "method": {"name": "r²SCAN", "program": "dft", "known_error": "In our tests on 21 metals, its reflectance near 633 nm missed the measured one by 4 percentage points in the median, but by 19 to 28 in copper, TiN and AuAl₂, and in an earlier test by 38 in VN."}, "notes": ["The spectrum is that of independent particles, without local fields or spin–orbit coupling. The free electrons' damping isn't calculated, but taken as 0.1 eV. The transitions between bands are smeared by 0.1 eV, and their lifetimes, which would smooth peaks and dips, are left out.", "A reflectance is a flat surface's at normal incidence, and the colour is that of its mirror reflection in daylight. They and ε are means over polarisations. The film is free-standing and has that mean ε, and the sunlight is AM1.5G. The sphere is far smaller than the wavelength, and a value for a range is a mean over photon energy.", "The lowest plasmon is taken as the first energy at which ε₁ rises through zero with an ε₂ under 2, or under 5 if that zero is sharp. The strongest peak of energy loss can lie far higher. Over 8 eV ε₁ often grazes zero, so the plasmon can be many eV wide, and another zero could have counted. Its energy hasn't been tested against measurement."], "values": {"unscreened_plasma_energy_of_free_electrons_eV": 5.67, "least_unscreened_plasma_energy_over_polarisations_eV": 4.2, "polarisation_of_plasmon_and_onset": "along c", "lowest_plasmon_eV": 11.79, "interband_onset_eV": null, "reflectance_percent": {"450 nm": 78, "550 nm": 80, "633 nm": 82, "650 nm": 82}, "permittivity_at_633_nm": {"ε1": -24, "ε2": 15}, "interband_ε2": {"0.5 eV": 159, "0.75 eV": 99, "1 eV": 52, "1.25 eV": 32, "1.5 eV": 24, "2 eV": 13, "3 eV": 5.7, "5 eV": 2.8}, "plasmonic_quality_−ε1/ε2_at_633_nm": 1.6, "colour_CIELAB": {"L*": 92, "a*": 0, "b*": 2, "C*": 2}, "sunlight_absorbed_by_an_opaque_piece_percent": 18, "daylight_through_a_10_nm_film_percent": 25, "width_of_hyperbolic_range_eV": 0.0, "absorption_of_a_small_sphere_in_water_um2_per_um3": {"400 to 700 nm": 12, "700 to 1350 nm": 2.0}, "mean_interband_ε2_from_800_to_2500_nm": 68}, "structure": {"cell": {"a": 9.739, "c": 4.119}, "sites": [["Mg", "2c", 0, 0.5, 0.5], ["Mg", "8j", 0.0774, 0.2031, 0.5], ["Pd", "4g", 0.379, 0.879, 0], ["Zn", "2a", 0, 0, 0], ["In", "4g", 0.173, 0.673, 0]], "relaxed_in": "r²SCAN", "starting_structure": "a calculated one from the Alexandria database"}, "ground_state": {"method": "r²SCAN", "program": "dft", "energy_above_hull_meV_per_atom": 105, "magnetic_order": "none"}, "notes_on_the_results": {"notes": ["The free electrons' plasma energy is 5.67 eV (4.2 across c and 7.8 along c). The plasmon is given for light polarised along c, where the crystal conducts best. With the transitions between bands, the lowest plasmon lies at 11.79 eV, where that polarisation's ε₁ rises through zero and ε₂, with the free electrons' part, is 0.76.", "For light polarised along c, the ε₂ of the transitions between bands is already over 1 at 0.3 eV, the lowest energy that is looked at, so no onset is given. A clear window, in which it stays under 1 just above the plasmon, is looked for only where the plasmon lies under 5 eV.", "At 633 nm, by axis, ε is −23 + 18i across c and −25 + 7.5i along c. Depending on the polarisation, it reflects 79% across c and 90% along c, a contrast of 11 points.", "The absorption of a small sphere of it in water has no strong, clear peak between 0.5 and 5 eV, but rises to 181 μm² per μm³ by 5 eV. The sphere's plasmon needs ε₁ near −3.5 and a small ε₂.", "From 0.39 eV to 0.53 eV, ε₁ is negative for one polarisation and positive for another. But to count as hyperbolic it has to be larger in size than ε₂ in both, and no such range is 0.05 eV wide. Within that stretch it comes nearest at 0.45 eV, where ε is 24 + 188i across c and −360 + 180i along c."]}, "run_times": {"this_property": ["r²SCAN single point with independent-particle optics (20 atoms, 192 k-points, 96-point k-mesh for the optics, 261 bands, k·p interpolation between the k-points): 2.1 min on 4 vCPUs (AMD EPYC)."]}}